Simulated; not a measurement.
{"formula": "Ca2MnRh2", "space_group": "C2/c", "property": "orbital make-up of the electronic states", "method": {"name": "r²SCAN, with Löwdin's projections of the states", "program": "our DFT code", "known_error": "In our tests on 61 crystals, our DFT code and VASP agreed within 0.05 eV on a centre and 1 point on a share nine times in ten, but another choice of orbitals often changes a share by 10 to 60% of itself, and typically moves a centre by 0.1 eV, or by 0.3 for an early metal's d and 0.7 for a metal's p."}, "notes": ["Our DFT code projects the states on free atoms' orbitals, made orthogonal by Löwdin's method, and our own script averages over energy, so counts and shares are approximate.", "A shell's centre is the mean energy of the middle 80% of its filled states, over all its element's atoms, and its marks are the means around their 10% and 90% points. Its count includes its share of the bonds, so a formally empty shell has one too.", "Energies are from the Fermi level, and states are counted down to −12 eV. A shell may have gaps between its marks, so its centre is a mean and needn't be a level. Weight in a distant band can pull a mark far out, and the centre too.", "Densities of states are of both spins, and are converged to about 5%, except beside narrow peaks and in dips. Those at the Fermi level are averaged over about 0.1 eV, so beside a steep edge they take in its tail.", "The rest of the states lies in shells that aren't named, such as most elements' outer s, or in no orbital, as between the atoms. Most metals' empty p shells aren't projected on, so their neighbours' counts and shares take in part of that weight.", "The empty d shell of Ca is projected on for the shares, and not for the counts.", "The d shell of Ca is wide enough to take in part of the neighbours' states, so its weight at the Fermi level can be too high.", "The remaining notes are on the crystal's structure and ground state.", "r²SCAN can give a metal moments that are too large, or that the real one lacks, and can choose the wrong order."], "values": {"filled_shells": {"Mn 3d": {"electrons_per_atom": 5.5, "centre_eV": -2.93, "lower_mark_eV": -3.8, "upper_mark_eV": -1.0}, "Rh 4d": {"electrons_per_atom": 8.8, "centre_eV": -1.99, "lower_mark_eV": -3.4, "upper_mark_eV": -0.7}}, "states_at_the_fermi_level_per_eV_per_atom": 0.42, "mean_states_per_eV_per_atom_in_ranges_from_the_fermi_level": {"−1.5 to 0 eV": 1.06, "−0.3 to 0 eV": 0.53, "0 to 0.3 eV": 0.38, "0 to 1.5 eV": 0.49}, "shares_at_the_fermi_level_percent": {"Rh 4d": 38, "Ca 3d": 20, "Mn 3d": 10, "the rest": 33}, "states_at_the_fermi_level_per_eV_per_atom_of_its_element": {"Ca 3d": 0.2, "Mn 3d": 0.22, "Rh 4d": 0.39}}, "structure": {"cell": {"a": 9.851, "b": 5.675, "c": 7.651, "beta": 102.74}, "sites": [["Ca", "8f", 0.1488, 0.1349, 0.1466], ["Mn", "4e", 0, 0.5984, 0.25], ["Rh", "8f", 0.1327, 0.3562, 0.5041]], "relaxed_in": "r²SCAN", "starting_structure": "a calculated one from the Alexandria database"}, "ground_state": {"method": "r²SCAN", "program": "our DFT code", "energy_above_hull_meV_per_atom": 0, "magnetic_order": "antiferromagnetic"}, "notes_on_the_results": {"notes": ["Within 1.5 eV of the Fermi level the density of states, per eV and atom and averaged over about 0.1 eV, is highest (2.14) at the lower end of that range. Within 1.5 eV of the Fermi level it is lowest (0.36) at +0.20 eV."]}, "run_times": {"this_property": ["Our DFT code, r²SCAN single point with density of states, 2 runs (10 atoms, 320 k-points, 1,764-point k-mesh for the density of states, spin-polarised): 4.7 to 5.2 min each on 16 vCPUs (Intel Xeon).", "Of these, the runs added for the analysis of the shells (methods run: r²SCAN) used 74 vCPU-minutes.", "Of these, the runs added for the analysis of the Fermi level (methods run: r²SCAN) used 83 vCPU-minutes.", "A calculation may also rest on runs that weren't added for it."]}}